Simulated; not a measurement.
{"formula": "BeAl2O4", "space_group": "Pnma", "property": "the elastic constants, and the bulk, shear and Young's moduli, in a hybrid", "method": {"name": "small strains in a hybrid, starting from the crystal as relaxed in B3LYP", "program": "dft", "run_in": "B3LYP", "as_run": ["The DFT code strained the relaxed crystal in B3LYP. Its stresses are corrected for a coarse k-mesh by runs of r²SCAN."], "in_general": "The crystal is strained slightly along each independent direction, in the hybrid that relaxed it and its own magnetic order. Each cell's atoms are relaxed on a coarse k-mesh, and r²SCAN's change of stress on a fine one corrects for that, except in a magnetic or correlated insulator, or where a strain nearly closes r²SCAN's gap. The moduli are Hill's means at 0 K. The DFT code relaxes the crystal and each strained cell's atoms, and gives the stresses. Our own scripts combine them and fit the constants."}, "notes": ["The DFT code strained the relaxed crystal in B3LYP. Its stresses are corrected for a coarse k-mesh by runs of r²SCAN."], "structure": {"cell": {"a": 9.453, "b": 5.501, "c": 4.437}, "sites": [["Be", "4c", 0.0926, 0.25, 0.4335], ["Al", "4a", 0, 0, 0], ["Al", "4c", 0.2732, 0.25, 0.9944], ["O", "4c", 0.0904, 0.25, 0.7872], ["O", "4c", 0.4337, 0.25, 0.2411], ["O", "8d", 0.1626, 0.0163, 0.2581]], "relaxed_in": "B3LYP", "starting_structure": "a measured one from the Crystallography Open Database"}, "values": {"bulk_modulus_in_GPa": 228, "shear_modulus_in_GPa": 156, "Young's_modulus_in_GPa": 382}, "notes_on_the_results": {"notes": ["Elastic constants in GPa (atoms relaxed under strains of about 1%, x along a and y in the plane of a and b): C₁₁ = 431, C₁₂ = 124, C₁₃ = 103, C₂₂ = 459, C₂₃ = 96.7, C₃₃ = 521, C₄₄ = 144, C₅₅ = 147, C₆₆ = 135.", "A polycrystal, by Hill's mean: bulk modulus 228 GPa, shear modulus 156 GPa, Young's modulus 382 GPa, Poisson's ratio 0.22.", "Held at the hybrid's lattice and not its own, and with its atoms relaxed, r²SCAN gives a bulk modulus of 224 GPa and a shear modulus of 158 GPa."]}, "run_times": {"this_calculation": ["r²SCAN relaxation in a fixed cell for the elastic constants, 7 runs (28 atoms, 80 k-points): from 40 s to 47 s (both of those: 6 steps) on 16 vCPUs (AMD EPYC), summing to 5.0 min.", "B3LYP relaxation in a fixed cell for the elastic constants, 6 runs (28 atoms, 18 k-points, 4 steps): 1.8 to 2.6 min each on 16 vCPUs (AMD EPYC), summing to 14 min.", "r²SCAN single point for the elastic constants, 12 runs (28 atoms): from 4 s (18 k-points) to 10 s (80 k-points) on 4 vCPUs (AMD EPYC), summing to 80 s.", "Together these used 5.2 vCPU-hours."]}}